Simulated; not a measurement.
{"material": "amorphous Ge₄₀As₁₇Se₄₃", "nominal_atomic_percent": {"As": 17.0, "Ge": 40.0, "Se": 43.0}, "how_its_cells_were_made": "A learned potential (a NEP) cooled 6 melts of about 100 atoms (starting temperature 1200 K) at 0.7 K/ps, under 0.3 GPa, and another, PET-MAD, annealed them. VASP, in r²SCAN+rVV10 without spin, then relaxed each glass's atoms and volume at 0 K. The melts were cooled under a load, which was chosen to bring six trial glasses near their measured densities. So fast a quench leaves more disorder than a real glass has, and the composition may really crystallise or unmix.", "cell": "Number 5 of 6. One cell's values scatter about the glass's.", "atoms_in_the_cell": {"As": 16, "Ge": 39, "Se": 42}, "structure": {"method": "A learned potential's quench, last relaxed in r²SCAN+rVV10 by our DFT code.", "cubic_cell_side_angstrom": 13.785, "positions_angstrom": {"As": [[12.18, 0.89, 3.09], [10.01, 2.1, 7.7], [11.57, 5.92, 0.58], [11.81, 9.02, 9.35], [10.03, 7.16, 6.28], [7.57, 0.63, 12.58], [4.63, 13.69, 4.84], [6.42, 5.96, 1.81], [5.01, 2.21, 5.6], [4.2, 3.66, 11.02], [11.91, 8.56, 5.39], [2.83, 6.55, 8.77], [5.8, 2.61, 9.41], [12.3, 8.73, 11.8], [3.81, 13.19, 8.43], [0.1, 9.67, 8.18]], "Ge": [[12.71, 7.98, 1.53], [4.24, 8.23, 7.62], [0.07, 1.49, 8.17], [1.91, 8.67, 9.55], [9.68, 13.63, 11.43], [0.42, 2.87, 13.73], [5.81, 2.79, 12.89], [2.18, 13.56, 4.39], [10.33, 9.65, 3.85], [4.71, 5.97, 10.22], [8.77, 9.71, 0.58], [8.39, 0.16, 7.31], [9.84, 10.08, 7.92], [3.05, 3.19, 4.47], [6.68, 7.7, 7.36], [0.98, 8.85, 11.81], [6.0, 0.46, 10.69], [6.4, 12.65, 13.76], [3.65, 6.7, 4.22], [1.62, 3.59, 10.49], [4.05, 1.78, 7.87], [5.6, 0.27, 2.58], [12.81, 6.31, 12.22], [12.01, 2.15, 10.65], [11.99, 3.35, 3.27], [7.73, 10.87, 10.99], [11.43, 12.62, 5.94], [11.25, 6.77, 8.41], [6.57, 8.56, 4.04], [1.38, 13.14, 7.98], [5.52, 3.72, 1.4], [10.99, 0.36, 13.49], [4.02, 10.54, 4.23], [1.5, 8.25, 1.12], [12.58, 4.65, 10.35], [0.11, 0.65, 1.33], [4.01, 6.88, 1.69], [10.31, 4.88, 5.42], [7.02, 6.32, 13.25]], "Se": [[6.21, 10.41, 5.43], [1.09, 1.83, 4.76], [3.74, 13.46, 10.85], [6.54, 5.68, 8.75], [10.09, 0.95, 5.55], [9.79, 11.19, 12.13], [0.23, 11.67, 9.52], [7.2, 12.31, 2.19], [13.35, 5.69, 8.27], [1.49, 12.68, 2.32], [3.21, 3.44, 2.12], [5.19, 7.41, 12.06], [2.86, 8.62, 5.51], [9.07, 7.64, 13.04], [6.08, 10.53, 12.69], [7.69, 4.25, 12.32], [11.31, 9.98, 1.66], [8.12, 9.11, 9.47], [1.43, 6.64, 12.84], [1.3, 11.93, 5.91], [9.87, 4.43, 3.11], [10.16, 0.39, 1.93], [3.79, 10.05, 9.1], [1.97, 3.1, 8.03], [13.49, 4.64, 1.68], [12.5, 3.96, 5.52], [9.43, 11.58, 4.79], [13.14, 7.26, 3.83], [1.91, 10.22, 13.45], [4.33, 13.69, 0.58], [8.61, 3.81, 6.76], [11.75, 2.69, 13.12], [10.3, 12.49, 8.29], [5.06, 9.13, 2.26], [10.22, 5.45, 10.07], [6.9, 2.26, 2.7], [5.97, 6.47, 5.1], [0.56, 1.29, 10.73], [6.97, 12.46, 9.38], [13.0, 12.92, 13.5], [8.69, 8.02, 3.11], [2.3, 5.21, 5.45]]}}, "density": {"method": "The volume that VASP's r²SCAN+rVV10 gave after the learned potential's quench.", "known_error": "It was about 4% under the measured density in 32 chalcogenide glasses and films.", "g_per_cm3": 4.66}, "thermal_conductivity": {"method": "Calculated by the harmonic theory of Allen and Feldman, in r²SCAN+rVV10 without spin, by our plane-wave PAW DFT code. That relaxed the cell's atoms again at its volume, to 0.003 eV/Å, and found its force constants by perturbation theory, at 300 eV and Γ. They were interpolated to 4×4×4 wavevectors, with the long-ranged forces of the Born charges. A mode's diffusivity sums its couplings to the others by the heat flux, and we gave that sum's delta function a Gaussian's standard deviation of 0.46 meV, which is four spacings of the lower half of the modes. The modes have Bose–Einstein statistics, and the structure is frozen at every temperature. Anharmonicity, the long free paths of sound waves, any electrons' heat and a film's interfaces are left out.", "known_error": "It usually reads low, and it failed its check on changes. For about 35 chalcogenide glasses and films at room temperature, it gave a median of about 0.75 of the measured value, and 0.6 to 1.15 for eight in ten. Most bulk selenides read about 0.7, as did Ge₂Sb₂Te₅, the best-measured film, while one laboratory's films and two Te-rich glasses mostly read high. It followed the changes among bulk Ge–Ga–Se glasses, but among like tellurides it did worse than assuming none. Other temperatures are unchecked, and many such glasses soften or crystallise below 600 K.", "at_300_k_w_per_m_k": 0.176, "along_x_y_and_z_at_300_k_w_per_m_k": [0.139, 0.179, 0.209], "by_temperature_w_per_m_k": {"100 K": 0.156, "150 K": 0.167, "200 K": 0.172, "250 K": 0.174, "300 K": 0.176, "400 K": 0.177, "500 K": 0.178, "600 K": 0.178}}, "dielectric_response": {"method": "Perturbation theory in r²SCAN+rVV10 by our DFT code, on one shifted k-point, with the ions' part from the harmonic modes at Γ. One soft mode can dominate that part in a cell.", "known_error": "These weren't checked against measurements, and defect levels in a quenched cell's gap can inflate them. In 99 chalcogenide cells the electronic constant was a median 6% above that of a method in VASP, and the static one 9%. In this cell, the program warned that the k-points may be too few for this response.", "electronic_dielectric_constant": 10.4, "static_dielectric_constant": 16.9, "mean_born_charges_e": {"As": -0.41, "Ge": 1.91, "Se": -1.62}}, "run_times": ["r²SCAN+rVV10 relaxation, perturbation theory with a field and Allen–Feldman sums in our DFT code (97 atoms): 872 s on 16 vCPUs (AMD EPYC)."]}